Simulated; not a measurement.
{"material": "Sc₂Pt on AlN(10-10)", "family": "contacts to nitride semiconductors", "design": {"semiconductor": "AlN", "face": "(10-10)", "contact": "Sc2Pt"}, "name": "Sc₂Pt on AlN(10-10)", "semiconductor": "AlN", "semiconductor_face": "(10-10)", "contact": "Sc2Pt", "contact_structure": "relaxed from COD 2106085", "contact_space_group": "Pnma", "spin": "none, so any magnetic order is left out", "terminating_element": null, "segregated_element": null, "method": "Periodic cells of alternating semiconductor and contact, each with two interfaces and its own orientation of the contact, which takes the strain. The learned potential PET-MAD chose each cell's endings and arrangement. Our DFT code then relaxed all but the semiconductor's middle in r²SCAN (PAW, 480 eV). A barrier joins r²SCAN's Fermi level to the bulk's HSE06 band edges through the electrostatic potential in that middle, with spin–orbit coupling in the valence edge. It and the interface energy are means of the cell's two interfaces. The interface energy is against the bulk semiconductor and the strained contact, whose strain energy is the learned potential's, at the chemical potentials given, which are in the middle of any range that is left free, and against the pure element for any added atoms. That with no reservoir has each cell at the potentials that favour it least, of those that the two crystals allow. A relaxation has settled once its forces are under 0.12 eV/Å and the next step promises under 0.03 eV, or once they are under 0.35 eV/Å and two steps have gained under 0.03 eV.", "check_against_measurements": {"summary": "This method failed its comparison with measurements on such contacts. Against published electron barriers of 13 contacts on GaN and AlN, it was 1.16 eV off (root mean square), though studies of n-type and p-type layers differ by more than that among themselves. Within one study, the difference between two contacts was 1.00 eV off, which is worse than the 0.42 eV of predicting none. AlGaN₂, BN, most compounds and interface energies are unchecked. That comparison came before the search was made to favour stoichiometric faces, and a rerun of most of its cases was still worse than predicting none. The calculated gaps of GaN and AlN are 3.15 and 5.61 eV, against a measured 3.43 (Liu et al., MRS Proceedings) and 6.02 (Physical Review B 82, 075208, 2010). So these values are this method's, and aren't known to be a real contact's.", "properties": {}}, "notes": ["with one cell, the barrier is that of the arrangement found, and another search could give a different one", "every interface is clean and at 0 K; the search lets the outer 3 to 4 Å of each crystal mix, which for a reactive metal can take up most or all of the contact, as that may be only 11 Å thick", "the search is short and can miss the lowest arrangement, and the barriers have no image lowering or band bending", "the k-mesh is shifted to leave out the zone's centre, so states at a band's very edge aren't sampled; a negative barrier means that the Fermi level lies in the band, and its size is rough", "VASP supplied the band edges' small steps from the k-mesh to the true extrema, and the spin–orbit shift", "in choosing the cells, any more or less N than a stoichiometric face has was priced at whichever end of the semiconductor's range of chemical potentials favours it least"], "electron_barrier_eV": 1.97, "hole_barrier_eV": 3.64, "hse06_band_gap_eV": 5.61, "interface_energy_J_per_m2": 1.23, "interface_energy_with_no_reservoir_J_per_m2": 1.65, "values_are": "means over the cells", "cells_without_a_result": 0, "barrier_standard_error_eV": 0.27, "barrier_standard_error_is": "from the 0.27 eV by which such a contact's cells usually scatter", "chemical_potentials_against_the_elements_eV": {"Al": -1.63, "N": -1.63, "Sc": -0.81, "Pt": -1.61}, "cells": [{"contact_face": "(011)", "contact_strains_percent": [6.2, -6.0], "area_angstrom2": 61.8, "formula": "Al72N72Pt12Sc28", "electron_barrier_eV": 1.97, "hole_barrier_eV": 3.64, "interface_energy_J_per_m2": 1.23, "k_mesh": [4, 4, 1], "largest_force_eV_per_angstrom": 0.103, "relaxation_settled": true, "thickest_mixed_layer_angstrom": 0.0, "contact_atoms": 40, "contact_atoms_over_3.6_angstrom_from_the_semiconductors": 24, "structure_from_the_learned_potential": {"lattice_angstrom": [[6.212, 0.0, 0.0], [0.0, 9.947, 0.0], [-1.56, 4.762, 37.569]], "species": ["Sc", "Sc", "Pt", "Pt", "Sc", "Sc", "Pt", "Pt", "Sc", "Sc", "Sc", "Sc", "Al", "Al", "Al", "Al", "N", "N", "N", "N", "N", "N", "N", "N", "Al", "Al", "Al", "Al", "Al", "Al", "N", "N", "Al", "Al", "N", "N", "N", "N", "N", "N", "Al", "Al", "Al", "Al", "Al", "N", "Al", "N", "Al", "N", "Al", "N", "Al", "N", "Al", "N", "Al", "N", "Al", "N", "Al", "N", "Al", "N", "Al", "N", "Al", "N", "Al", "N", "Al", "N", "Al", "N", "Al", "N", "Al", "N", "Al", "N", "Al", "N", "Al", "N", "Al", "N", "Al", "N", "Al", "N", "Al", "N", "Al", "N", "Al", "N", "Al", "N", "Al", "N", "Al", "N", "Al", "N", "Al", "N", "Al", "N", "Al", "N", "Al", "N", "Al", "N", "Al", "N", "Al", "N", "Al", "N", "Al", "N", "Al", "N", "Al", "Al", "Al", "Al", "N", "N", "N", "N", "N", "N", "N", "N", "Al", "Al", "Al", "Al", "Al", "Al", "Al", "Al", "N", "N", "N", "N", "N", "N", "N", "N", "Al", "Al", "Al", "Al", "Sc", "Sc", "Sc", "Sc", "Pt", "Pt", "Sc", "Sc", "Pt", "Pt", "Sc", "Sc", "Sc", "Sc", "Sc", "Sc", "Sc", "Sc", "Pt", "Pt", "Pt", "Pt", "Sc", "Sc", "Sc", "Sc", "Sc", "Sc"], "cartesian_positions_angstrom": [[5.716, 7.658, -15.546], [0.513, 2.69, -15.546], [3.069, 7.595, -15.372], [3.159, 2.62, -15.368], [2.473, 5.122, -14.252], [3.752, 0.148, -14.251], [0.113, 0.248, -14.076], [6.113, 5.22, -14.075], [1.418, 7.976, -13.068], [4.815, 2.998, -13.07], [1.703, 2.077, -12.83], [4.531, 7.05, -12.828], [6.152, 9.928, -11.377], [0.058, 4.954, -11.375], [3.099, 4.945, -11.262], [3.114, 9.918, -11.259], [0.009, 7.988, -11.27], [6.2, 3.015, -11.268], [3.104, 7.995, -11.265], [3.104, 3.021, -11.266], [4.691, 5.592, -10.406], [1.519, 0.617, -10.407], [4.662, 0.539, -10.334], [1.549, 5.512, -10.335], [1.554, 7.406, -10.278], [4.655, 2.433, -10.278], [1.526, 2.52, -10.22], [4.682, 7.495, -10.219], [4.668, 4.982, -8.549], [1.541, 9.955, -8.549], [1.553, 8.053, -8.538], [4.657, 3.08, -8.538], [4.66, 9.951, -8.504], [1.551, 4.977, -8.505], [1.549, 3.086, -8.486], [4.661, 8.06, -8.485], [3.095, 0.596, -7.652], [3.114, 5.57, -7.652], [6.207, 5.571, -7.641], [0.002, 0.597, -7.64], [3.1, 7.466, -7.601], [3.11, 2.492, -7.602], [6.202, 2.492, -7.597], [0.008, 7.465, -7.597], [3.103, 0.014, -5.824], [3.104, 8.062, -5.838], [3.109, 4.987, -5.824], [3.108, 3.088, -5.838], [6.214, 0.013, -5.819], [6.215, 8.063, -5.836], [6.21, 4.987, -5.819], [6.209, 3.089, -5.836], [1.553, 7.475, -4.931], [1.553, 5.576, -4.931], [1.553, 2.501, -4.931], [1.553, 0.602, -4.931], [4.659, 7.475, -4.931], [4.659, 5.576, -4.931], [4.659, 2.501, -4.931], [4.659, 0.602, -4.931], [4.659, 0.014, -3.138], [4.659, 8.062, -3.138], [4.659, 4.988, -3.138], [4.659, 3.089, -3.138], [1.553, 0.014, -3.138], [1.553, 8.062, -3.138], [1.553, 4.988, -3.138], [1.553, 3.089, -3.138], [3.106, 7.475, -2.242], [3.106, 5.576, -2.242], [3.106, 2.501, -2.242], [3.106, 0.602, -2.242], [6.212, 7.475, -2.242], [6.212, 5.576, -2.242], [6.212, 2.501, -2.242], [6.212, 0.602, -2.242], [6.212, 0.014, -0.448], [6.212, 8.062, -0.448], [6.212, 4.988, -0.448], [6.212, 3.089, -0.448], [3.106, 0.014, -0.448], [3.106, 8.062, -0.448], [3.106, 4.988, -0.448], [3.106, 3.089, -0.448], [4.659, 7.475, 0.448], [4.659, 5.576, 0.448], [4.659, 2.501, 0.448], [4.659, 0.602, 0.448], [1.553, 7.475, 0.448], [1.553, 5.576, 0.448], [1.553, 2.501, 0.448], [1.553, 0.602, 0.448], [1.553, 0.014, 2.242], [1.553, 8.062, 2.242], [1.553, 4.988, 2.242], [1.553, 3.089, 2.242], [4.659, 0.014, 2.242], [4.659, 8.062, 2.242], [4.659, 4.988, 2.242], [4.659, 3.089, 2.242], [6.212, 7.475, 3.138], [6.212, 5.576, 3.138], [6.212, 2.501, 3.138], [6.212, 0.602, 3.138], [3.106, 7.475, 3.138], [3.106, 5.576, 3.138], [3.106, 2.501, 3.138], [3.106, 0.602, 3.138], [3.106, 0.014, 4.931], [3.106, 8.062, 4.931], [3.106, 4.988, 4.931], [3.106, 3.089, 4.931], [6.212, 0.014, 4.931], [6.212, 8.062, 4.931], [6.212, 4.988, 4.931], [6.212, 3.089, 4.931], [1.552, 7.474, 5.819], [1.552, 5.576, 5.836], [1.554, 2.501, 5.819], [1.553, 0.603, 5.836], [4.661, 7.475, 5.823], [4.659, 5.576, 5.838], [4.657, 2.501, 5.823], [4.658, 0.602, 5.838], [1.556, 9.952, 7.598], [1.552, 4.979, 7.598], [4.661, 4.979, 7.602], [4.659, 9.953, 7.602], [1.555, 8.057, 7.639], [1.554, 3.084, 7.639], [4.653, 3.083, 7.651], [4.667, 8.056, 7.65], [3.105, 5.567, 8.509], [0.002, 0.593, 8.509], [0.001, 5.574, 8.518], [3.106, 0.601, 8.518], [3.106, 7.458, 8.509], [0.003, 2.484, 8.509], [0.013, 7.475, 8.542], [3.096, 2.502, 8.542], [0.01, 4.93, 10.24], [3.1, 9.903, 10.24], [3.097, 4.999, 10.261], [0.013, 9.972, 10.26], [3.102, 8.015, 10.338], [0.008, 3.042, 10.338], [0.036, 8.07, 10.392], [3.074, 3.097, 10.394], [4.645, 0.557, 11.265], [4.675, 5.532, 11.264], [1.535, 5.51, 11.273], [1.573, 0.536, 11.274], [4.664, 2.51, 11.271], [4.658, 7.484, 11.271], [1.608, 7.461, 11.378], [1.503, 2.487, 11.38], [6.199, 5.53, 12.908], [3.133, 0.556, 12.909], [3.09, 4.724, 13.024], [0.03, 9.701, 13.026], [1.442, 7.707, 14.075], [1.676, 2.735, 14.078], [5.308, 2.678, 14.294], [4.023, 7.65, 14.294], [4.602, 5.18, 15.392], [4.727, 0.204, 15.393], [2.032, 0.209, 15.578], [1.084, 5.182, 15.578], [3.173, 3.129, 16.525], [6.16, 8.105, 16.524], [3.059, 7.12, 17.158], [0.059, 2.152, 17.16], [4.073, 0.12, 18.127], [5.252, 5.098, 18.127], [1.438, 9.989, 18.208], [1.675, 5.014, 18.211], [4.779, 2.637, 19.39], [4.545, 7.609, 19.394], [2.148, 2.551, 19.474], [0.966, 7.526, 19.475], [3.165, 5.507, 20.459], [6.162, 0.536, 20.457], [3.047, 9.466, 21.08], [0.064, 4.494, 21.08]]}, "structure_relaxed_in_r2scan": {"lattice_angstrom": [[6.212, 0.0, 0.0], [0.0, 9.947, 0.0], [-1.553, 4.717, 37.631]], "species": ["Sc", "Sc", "Pt", "Pt", "Sc", "Sc", "Pt", "Pt", "Sc", "Sc", "Sc", "Sc", "Al", "Al", "Al", "Al", "N", "N", "N", "N", "N", "N", "N", "N", "Al", "Al", "Al", "Al", "Al", "Al", "N", "N", "Al", "Al", "N", "N", "N", "N", "N", "N", "Al", "Al", "Al", "Al", "Al", "N", "Al", "N", "Al", "N", "Al", "N", "Al", "N", "Al", "N", "Al", "N", "Al", "N", "Al", "N", "Al", "N", "Al", "N", "Al", "N", "Al", "N", "Al", "N", "Al", "N", "Al", "N", "Al", "N", "Al", "N", "Al", "N", "Al", "N", "Al", "N", "Al", "N", "Al", "N", "Al", "N", "Al", "N", "Al", "N", "Al", "N", "Al", "N", "Al", "N", "Al", "N", "Al", "N", "Al", "N", "Al", "N", "Al", "N", "Al", "N", "Al", "N", "Al", "N", "Al", "N", "Al", "N", "Al", "N", "Al", "Al", "Al", "Al", "N", "N", "N", "N", "N", "N", "N", "N", "Al", "Al", "Al", "Al", "Al", "Al", "Al", "Al", "N", "N", "N", "N", "N", "N", "N", "N", "Al", "Al", "Al", "Al", "Sc", "Sc", "Sc", "Sc", "Pt", "Pt", "Sc", "Sc", "Pt", "Pt", "Sc", "Sc", "Sc", "Sc", "Sc", "Sc", "Sc", "Sc", "Pt", "Pt", "Pt", "Pt", "Sc", "Sc", "Sc", "Sc", "Sc", "Sc"], "cartesian_positions_angstrom": [[5.661, 7.688, -15.551], [0.555, 2.714, -15.551], [3.015, 7.594, -15.359], [3.2, 2.62, -15.359], [2.486, 5.122, -14.29], [3.729, 0.149, -14.29], [0.06, 0.266, -14.05], [6.155, 5.239, -14.05], [1.409, 8.026, -13.093], [4.807, 3.053, -13.093], [1.677, 2.059, -12.814], [4.539, 7.032, -12.814], [6.15, 9.942, -11.385], [0.063, 4.969, -11.384], [3.1, 4.962, -11.293], [3.113, 9.936, -11.292], [0.009, 8.007, -11.247], [6.204, 3.033, -11.247], [3.109, 8.009, -11.248], [3.103, 3.036, -11.248], [4.69, 5.61, -10.395], [1.522, 0.636, -10.394], [4.656, 0.547, -10.321], [1.557, 5.521, -10.321], [1.558, 7.412, -10.298], [4.655, 2.439, -10.298], [1.531, 2.539, -10.223], [4.681, 7.513, -10.223], [4.669, 4.993, -8.575], [1.543, 9.966, -8.575], [1.554, 8.061, -8.529], [4.658, 3.088, -8.529], [4.66, 9.961, -8.521], [1.552, 4.987, -8.521], [1.55, 3.097, -8.47], [4.662, 8.07, -8.47], [3.095, 0.602, -7.642], [3.117, 5.575, -7.642], [6.208, 5.577, -7.633], [0.004, 0.603, -7.633], [3.1, 7.472, -7.611], [3.112, 2.499, -7.611], [6.201, 2.499, -7.608], [0.011, 7.472, -7.608], [3.102, 0.016, -5.836], [3.103, 8.063, -5.828], [3.11, 4.989, -5.836], [3.108, 3.09, -5.828], [6.215, 0.015, -5.832], [6.215, 8.064, -5.826], [6.209, 4.989, -5.832], [6.209, 3.09, -5.826], [1.553, 7.475, -4.931], [1.553, 5.576, -4.931], [1.553, 2.501, -4.931], [1.553, 0.602, -4.931], [4.659, 7.475, -4.931], [4.659, 5.576, -4.931], [4.659, 2.501, -4.931], [4.659, 0.602, -4.931], [4.659, 0.014, -3.138], [4.659, 8.062, -3.138], [4.659, 4.988, -3.138], [4.659, 3.089, -3.138], [1.553, 0.014, -3.138], [1.553, 8.062, -3.138], [1.553, 4.988, -3.138], [1.553, 3.089, -3.138], [3.106, 7.475, -2.242], [3.106, 5.576, -2.242], [3.106, 2.501, -2.242], [3.106, 0.602, -2.242], [6.212, 7.475, -2.242], [6.212, 5.576, -2.242], [6.212, 2.501, -2.242], [6.212, 0.602, -2.242], [6.212, 0.014, -0.448], [6.212, 8.062, -0.448], [6.212, 4.988, -0.448], [6.212, 3.089, -0.448], [3.106, 0.014, -0.448], [3.106, 8.062, -0.448], [3.106, 4.988, -0.448], [3.106, 3.089, -0.448], [4.659, 7.475, 0.448], [4.659, 5.576, 0.448], [4.659, 2.501, 0.448], [4.659, 0.602, 0.448], [1.553, 7.475, 0.448], [1.553, 5.576, 0.448], [1.553, 2.501, 0.448], [1.553, 0.602, 0.448], [1.553, 0.014, 2.242], [1.553, 8.062, 2.242], [1.553, 4.988, 2.242], [1.553, 3.089, 2.242], [4.659, 0.014, 2.242], [4.659, 8.062, 2.242], [4.659, 4.988, 2.242], [4.659, 3.089, 2.242], [6.212, 7.475, 3.138], [6.212, 5.576, 3.138], [6.212, 2.501, 3.138], [6.212, 0.602, 3.138], [3.106, 7.475, 3.138], [3.106, 5.576, 3.138], [3.106, 2.501, 3.138], [3.106, 0.602, 3.138], [3.106, 0.014, 4.931], [3.106, 8.062, 4.931], [3.106, 4.988, 4.931], [3.106, 3.089, 4.931], [6.212, 0.014, 4.931], [6.212, 8.062, 4.931], [6.212, 4.988, 4.931], [6.212, 3.089, 4.931], [1.551, 7.475, 5.832], [1.552, 5.577, 5.825], [1.555, 2.502, 5.832], [1.554, 0.604, 5.825], [4.662, 7.476, 5.836], [4.66, 5.577, 5.828], [4.656, 2.503, 5.836], [4.658, 0.603, 5.828], [1.556, 9.959, 7.607], [1.55, 4.985, 7.607], [4.661, 4.986, 7.612], [4.657, 9.96, 7.612], [1.553, 8.063, 7.631], [1.554, 3.09, 7.631], [4.651, 3.089, 7.642], [4.667, 8.062, 7.642], [3.104, 5.577, 8.492], [0.002, 0.603, 8.492], [0.001, 5.582, 8.508], [3.105, 0.609, 8.508], [3.105, 7.466, 8.525], [0.002, 2.493, 8.525], [0.011, 7.486, 8.569], [3.095, 2.513, 8.569], [0.008, 4.933, 10.254], [3.098, 9.907, 10.254], [3.095, 5.022, 10.266], [0.012, 9.995, 10.266], [3.103, 8.022, 10.322], [0.004, 3.048, 10.322], [0.032, 8.095, 10.384], [3.074, 3.121, 10.384], [4.644, 0.58, 11.235], [4.675, 5.554, 11.236], [1.532, 5.523, 11.25], [1.575, 0.55, 11.251], [4.666, 2.533, 11.296], [4.653, 7.507, 11.296], [1.606, 7.464, 11.39], [1.501, 2.49, 11.39], [6.161, 5.568, 12.915], [3.159, 0.594, 12.915], [3.079, 4.611, 13.013], [0.03, 9.584, 13.013], [1.454, 7.668, 14.078], [1.655, 2.694, 14.078], [5.314, 2.712, 14.319], [4.007, 7.686, 14.319], [4.571, 5.217, 15.365], [4.75, 0.243, 15.365], [2.056, 0.21, 15.591], [1.054, 5.184, 15.591], [3.16, 3.172, 16.52], [6.162, 8.145, 16.52], [3.04, 7.094, 17.195], [0.069, 2.12, 17.195], [4.063, 0.149, 18.122], [5.259, 5.122, 18.122], [1.454, 9.954, 18.253], [1.657, 4.98, 18.253], [4.755, 2.671, 19.408], [4.567, 7.644, 19.408], [2.158, 2.542, 19.535], [0.952, 7.516, 19.535], [3.161, 5.551, 20.484], [6.161, 0.578, 20.484], [3.085, 9.426, 21.121], [0.026, 4.452, 21.121]]}}], "notes_on_the_results": {"notes": ["the search could add or remove atoms at the chemical potentials given, as if from a reservoir, and the interface energy includes what that gained; had the two crystals been their only source, with pure elements left over, the same cells would give 1.65 J/m², or less if those elements reacted in turn"]}, "run_times": ["structure search with the learned potential PET-MAD (184 atoms): 845 s on 16 vCPUs (AMD EPYC).", "r²SCAN relaxation in our DFT code (184 atoms): 219 s on 16 vCPUs (AMD EPYC).", "r²SCAN single point in our DFT code (184 atoms): 490 s on 16 vCPUs (AMD EPYC)."]}